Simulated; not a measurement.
{"formula": "Li4FeTeO6", "space_group": "C2", "property": "magnetic ground state among collinear orders", "method": {"name": "r²SCAN+U (U = 2.5 eV on Fe)", "program": "dft", "known_error": "On oxides and halides with a U in our tests, it told rightly whether a magnet has a net moment or is an antiferromagnet in 158 of 184, missed measured ordered moments by 0.3 μB on average, and gave an order to 10 of 11 that really have none. Its competing phases and elements may have used any of our builds. Put on one zero, their energies agreed within 0.13 meV per atom in nine of ten, but about one magnetic run in fifty ended in another state."}, "notes": ["The moments are spins alone, and a site's is that within a sphere whose radius is about 0.4 of its atom's shortest bond.", "A label such as O1 counts that element's sites, in the structure's order.", "The values with spin–orbit coupling rest on a further run, with no atom moved and the spins started along c. All the others leave it out.", "In our tests on oxides, the gap in r²SCAN with a U missed measured ones by 0.5 eV on average, and was about as often too wide as too narrow."], "caution": "Some of these results are doubtful; see the notes after them.", "structure": {"cell": {"a": 5.258, "b": 8.999, "c": 5.153, "beta": 111.04}, "sites": [["Li", "2a", 0, 0, 0], ["Li", "2a", 0, 0.3272, 0], ["Li", "2a", 0, 0.6628, 0], ["Li", "2b", 0, 0.1625, 0.5], ["Fe", "2b", 0, 0.4949, 0.5], ["Te", "2b", 0, 0.8308, 0.5], ["O", "4c", 0.2278, 0.8305, 0.278], ["O", "4c", 0.2258, 0.6768, 0.7358], ["O", "4c", 0.2309, 0.9808, 0.7383]], "relaxed_in": "r²SCAN+U (U = 2.5 eV on Fe)", "starting_structure": "a calculated one from the Open Quantum Materials Database"}, "values": {"magnetic_order": "ferromagnetic", "kind_of_order_is_decided_in_this_method": false, "net_moment_μB_per_formula_unit": 4.0, "magnetisation_T": 0.41, "site_moments_μB": {"Fe": 3.45, "O1": 0.05, "O2": 0.04, "O3": 0.03}, "with_spin_orbit": {"sizes_of_spin_moments_μB": {"Fe": 3.45}, "net_spin_moment_μB_per_formula_unit": 4.0}, "without_it_on_the_same_k_points": {"sizes_of_spin_moments_μB": {"Fe": 3.45}, "net_spin_moment_μB_per_formula_unit": 4.0}, "list_of_orders": [{"order": "spins opposed in all of the Fe–Fe pairs at 5.15 Å and none at 5.21 Å", "energy_meV_per_magnetic_atom": -0.1}, {"order": "parallel spins", "energy_meV_per_magnetic_atom": 0}, {"order": "spins opposed in none of the Fe–Fe pairs at 5.15 Å and half at 5.21 Å", "energy_meV_per_magnetic_atom": 0.0}, {"order": "spins opposed in all of the Fe–Fe pairs at 5.15 Å and half at 5.21 Å", "energy_meV_per_magnetic_atom": 0.3}]}, "ground_state": {"method": "r²SCAN+U", "program": "dft", "energy_above_hull_meV_per_atom": 31}, "notes_on_the_results": {"notes": ["By their coarse meshes of k-points, the list's energies can be several meV off.", "The lowest orders that were compared lie within 1 meV per magnetic atom of each other, so in this method the crystal would order only below about 10 K, if at all, unless other pairs of spins couple more strongly.", "The magnetic order is undecided, since the lowest states are too close to rank with confidence. One of them has opposed spins and no net moment, and the values are for another.", "No state is clearly lower than this one, of those found from seven collinear starts. The list's distances and energies, per Fe, are from rougher runs with fewer k-points, on the structure relaxed from parallel spins. With the full k-points, and relaxed only where that promised a gain, the best other state lies 0.1 meV per Fe lower. That is so slight that parallel spins are shown by convention. The gap depends on the order: in r²SCAN+U and on the same k-points, another state, with opposed spins and no net moment, has a gap that is 0.10 eV wider. The list leaves out further states, from +0.4 up.", "The electrons with a U may settle in several states, and this is the lowest that a search found in this cell."]}}